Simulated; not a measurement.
{"material": "amorphous ZrO₂", "defect": "Li in place of Zr", "method": "These results are calculated by density functional theory, in the hybrid HSE06 unless a key names another functional. The film is modelled by 6 periodic cells, with no surface, which were chosen from 12 for a low energy and a wide gap. First the learned potential PET-MAD-S 1.6 quenched them from the melt at about 70 K/ps, with springs to keep hot anions from pairing. r²SCAN then aged each by keeping whichever of over 100 local disturbances lowered it, and r²SCAN+rVV10 relaxed it to zero stress. Plain r²SCAN then relaxed its atoms once more. Each site is a random Zr atom of a cell. The film only relaxes about the defect, and isn't melted or annealed with it, so an impurity that was there during growth may be bonded otherwise. Our plane-wave PAW DFT code relaxed each charge at fixed volume and spin, first in r²SCAN (500 eV) from distorted starts and from the neighbouring charges' structures, and then in HSE06 (450 eV) from the best of those, at Γ. Spin–orbit coupling and zero-point motion are left out. Charged cells have Kumagai and Oba's correction, and vertical levels that of Gake et al., both in our own code, with the film's dielectric constants from perturbation theory in r²SCAN, at Γ in one to three of its cells.", "known_error": "In our tests, mostly on vacancies, H and main-group guests in oxides and nitrides, a site's thermodynamic level in HSE06 moved by 0.05 eV in VASP at the same structures (root mean square), by 0.2 in a cell four times as large, and by 0.2 with 60% more starts, which moved a mean of six sites by 0.1. Most hardly moved, and a few by 1 eV or more. Those starts moved HSE06's vertical levels by 0.4 eV, and formation energies in both HSE06 and r²SCAN by 0.2, apart from two sites in Si₃N₄. Where we compared them, HSE06's gaps of such cells lay from about 1.5 eV under measured ones (SiO₂ and AlN) to about 1 over (Nb₂O₅), so whether a level near an edge is in a real film's gap isn't settled.", "check_against_measurements": "In HSE06, eleven vertical levels in amorphous oxides were 0.9 eV from measured absorption, photoemission and detrapping energies (root mean square), which misses our bar of 0.6, though an absorption also has the attraction that these leave out. The error in a change was 1.2 eV, against 2.1 for predicting none. HSE06's thermodynamic levels in two silicate glasses failed against redox potentials in melts: under 80% of pairs were in order, and changes were worse than predicting none. A melt compensates each charge and these cells don't, and the errors follow the defect's charge, by about 1 eV for each unit.", "definitions": "A level is the Fermi level at which two relaxed charges are equal in energy, whatever barrier lies between them. A vertical level keeps the atoms of its first charge, and has no attraction between electron and hole. Each method's edges are its own highest filled and lowest empty levels of the same cell with nothing added. They can be tail states, and they and the film's own traps can lie on the miscoordinated atoms that a fast quench leaves. U is the level at which a charge gains an electron less that at which it loses one. It is given only at sites where every carrier is on or beside the defect, and the spin on the Li changes in both steps with no bond between anions made or broken, so its mean needn't be the difference of the mean levels. A carrier counts as spread if under about half of it lies in a sphere of 15 atoms' volume. So small a cell can't hold a shallow, hydrogen-like state. A state with no unpaired electron is spin-restricted. Each method has its own state of each charge, which is the lowest that it found, except that one with a spread carrier has to be 0.7 eV lower to count, and one with a carrier trapped elsewhere 0.5 eV. Charges that weren't tried can be lower, as the film itself can trap further carriers. A bond is any contact within 0.45 Å of the covalent radii's sum that no third atom bridges at over 80°. Formation energies have the Fermi level at the method's own valence edge, and exchange atoms with bcc Li and ω-Zr. They leave out what the glass itself gained, where undoing the defect shows a gain. If the Li held all the change, its formal valence would be the charge plus 4. An atom's spin or share is that in its Voronoi cell.", "charges_tried": ["−1", "−2", "−3"], "site": "4 of 6", "place_angstrom": [3.0, 2.78, 4.47], "bonds_of_the_Zr_that_was_there_in_r2scan": "O at 2.03, O at 2.03, O at 2.08, O at 2.11, O at 2.23, O at 2.23 Å", "the_host_cells_atoms_by_number_of_bonds_in_r2scan": {"O": {"2": 1, "3": 39, "4": 31, "5": 1}, "Zr": {"5": 1, "6": 10, "7": 18, "8": 6, "9": 1}}, "structure_before_relaxing_made_from_the_r2scan_host": {"lattice_angstrom": [[11.041, -0.107, 0.122], [-0.105, 10.782, 0.028], [0.122, 0.026, 10.953]], "positions_angstrom": {"O1": [5.51, 8.08, 8.32], "O2": [8.86, 9.59, 6.84], "O3": [7.61, 2.28, 3.08], "O4": [1.16, 2.98, 8.62], "O5": [11.15, 0.5, 3.02], "O6": [10.38, 8.75, 3.16], "O7": [1.52, 3.02, 2.98], "O8": [6.47, 6.99, 5.69], "O9": [3.62, 4.67, 4.07], "O10": [1.68, 5.75, 6.64], "O11": [10.13, 2.62, 3.97], "O12": [0.01, 10.02, 5.31], "O13": [8.97, 2.96, 6.81], "O14": [3.44, 6.19, 1.74], "O15": [5.95, 10.81, 1.0], "O16": [10.96, 1.45, 0.61], "O17": [1.36, 7.7, 2.43], "O18": [6.65, 10.37, 7.87], "O19": [3.98, 9.47, 10.57], "O20": [6.3, 4.5, 7.44], "O21": [0.98, 7.93, 10.6], "O22": [0.72, 5.46, 1.34], "O23": [4.55, 5.43, 10.55], "O24": [4.47, 9.23, 6.11], "O25": [5.47, 8.26, 1.84], "O26": [9.02, 11.32, 9.09], "O27": [6.74, 1.75, 6.03], "O28": [7.2, 5.17, 1.77], "O29": [3.93, 6.95, 5.13], "O30": [5.68, 6.32, 3.46], "O31": [2.52, 0.99, 10.52], "O32": [7.64, -1.32, 10.39], "O33": [5.76, 2.84, 0.75], "O34": [9.82, 8.29, 8.94], "O35": [1.56, 7.88, 5.03], "O36": [2.75, 9.08, 8.3], "O37": [1.91, 10.08, 1.52], "O38": [4.08, 3.5, 6.29], "O39": [7.22, 4.72, 9.86], "O40": [0.88, 5.55, 4.19], "O41": [8.94, 8.22, 0.98], "O42": [7.56, 8.13, 3.37], "O43": [6.88, 9.59, 5.28], "O44": [6.84, 4.45, 4.73], "O45": [9.06, 0.79, 5.12], "O46": [0.67, 7.89, 7.31], "O47": [8.34, 10.53, 2.71], "O48": [5.5, -0.41, 3.36], "O49": [9.83, 6.15, 10.54], "O50": [5.21, 0.97, 9.47], "O51": [3.99, 3.34, 8.91], "O52": [4.86, 1.91, 4.15], "O53": [9.47, 3.35, 9.7], "O54": [9.57, 6.08, 2.7], "O55": [1.84, 5.56, 9.3], "O56": [7.26, 2.23, 8.6], "O57": [9.19, 7.46, 5.36], "O58": [6.47, 7.07, 10.67], "O59": [8.13, 1.59, 0.54], "O60": [2.18, 0.72, 4.27], "O61": [10.13, 5.5, 7.65], "O62": [3.83, 1.21, 1.72], "O63": [4.37, 0.84, 7.04], "O64": [9.39, 4.86, 4.84], "O65": [3.43, 8.74, 3.34], "O66": [2.5, 3.34, 0.59], "O67": [1.54, 2.87, 5.88], "O68": [10.7, 0.94, 7.19], "O69": [9.55, 3.51, 1.63], "O70": [7.68, 6.7, 8.24], "O71": [0.52, 10.59, 9.18], "O72": [4.08, 5.98, 7.49], "Zr73": [10.72, 9.62, 7.65], "Zr74": [2.8, 7.58, 6.77], "Zr75": [7.3, 9.25, 1.59], "Zr76": [8.45, 4.33, 8.25], "Zr77": [0.15, 6.69, 9.0], "Zr78": [5.44, 2.51, 7.7], "Zr79": [7.26, 0.61, 10.04], "Zr80": [8.38, 7.53, 10.12], "Zr81": [1.66, 1.44, 1.62], "Zr82": [7.89, 3.7, 0.48], "Zr83": [10.78, 4.38, 3.03], "Zr84": [10.85, 1.71, 9.5], "Zr85": [5.32, 11.05, 5.41], "Zr86": [4.04, 9.83, 1.67], "Zr87": [5.87, 1.57, 2.38], "Zr88": [5.1, 5.24, 5.52], "Zr89": [5.41, 8.26, 4.19], "Zr90": [10.85, 6.29, 5.84], "Zr91": [1.23, 9.45, 3.61], "Zr92": [1.96, 9.71, 10.28], "Zr93": [7.88, 6.15, 3.91], "Zr94": [2.4, 4.1, 7.58], "Zr95": [9.0, 9.47, 4.52], "Zr96": [2.4, 5.25, 0.23], "Zr97": [5.48, 6.19, 1.32], "Zr98": [2.59, 6.54, 3.58], "Zr99": [8.26, 3.01, 4.91], "Zr100": [0.26, 1.38, 5.06], "Zr101": [9.49, 1.45, 2.2], "Zr102": [7.15, 8.35, 7.05], "Zr103": [4.1, 2.28, 10.67], "Zr104": [10.69, 7.28, 1.55], "Zr105": [8.44, 0.9, 7.16], "Zr106": [4.62, 9.93, 8.41], "Zr107": [5.67, 6.0, 8.92], "Li108": [3.0, 2.78, 4.47]}}, "gap_in_hse06_ev": 4.98, "gap_in_r2scan_ev": 3.82, "levels": [{"charges": "−1/−2", "above_valence_edge_in_hse06_ev": 1.67, "below_conduction_edge_in_hse06_ev": 3.31, "above_valence_edge_in_r2scan_ev": 0.73, "notes_on_hse06": ["Here the spin changes on the atoms beside the Li, and hardly on the Li itself."]}, {"charges": "−2/−3", "above_valence_edge_in_hse06_ev": 1.29, "below_conduction_edge_in_hse06_ev": 3.69, "above_valence_edge_in_r2scan_ev": 0.58, "notes_on_hse06": ["Here the spin changes on the atoms beside the Li, and hardly on the Li itself."]}, {"charges": "−1/−3", "above_valence_edge_in_hse06_ev": 1.48, "below_conduction_edge_in_hse06_ev": 3.5, "above_valence_edge_in_r2scan_ev": 0.66}], "vertical_levels": [{"from_charge": "−2", "to_charge": "−3", "above_valence_edge_in_hse06_ev": 2.79, "below_conduction_edge_in_hse06_ev": 2.19}], "states_in_hse06": [{"charge": "−1", "unpaired_electrons": 0, "carriers": "on or beside the defect", "lowest_of_the_charges_tried_at_fermi_levels": "below 1.48 eV", "formation_energy_in_r2scan_ev": 9.95, "correction_included_in_hse06_ev": 0.28, "bonds_of_the_added_Li": "O at 1.97, O at 1.97, O at 2.05, O at 2.14 Å", "new_bonds_between_anions": ["O9–O52 at 1.44 Å"], "other_minima": [{"uncorrected_energy_over_this_in_hse06_ev": 0.15, "unpaired_electrons": 0}, {"uncorrected_energy_over_this_in_hse06_ev": 0.57, "unpaired_electrons": 2}, {"uncorrected_energy_over_this_in_hse06_ev": 0.63, "unpaired_electrons": 0}], "unpaired_electrons_tried_in_either_method": [0, 2], "starts": {"HSE06": 4, "r²SCAN": 31}, "largest_force_ev_per_angstrom": 0.033, "relaxed_positions_of_atoms_that_moved_over_0.15_angstrom": {"O7": [1.4, 3.02, 2.82], "O9": [4.7, 3.34, 3.55], "O14": [3.53, 5.92, 1.93], "O15": [5.98, 10.83, 1.15], "O17": [1.35, 7.82, 2.29], "O24": [4.19, 9.1, 5.98], "O27": [6.75, 1.91, 5.98], "O28": [7.12, 5.05, 1.69], "O29": [3.83, 6.66, 5.01], "O33": [5.84, 2.7, 0.62], "O38": [4.13, 3.68, 6.22], "O40": [1.04, 5.49, 4.17], "O43": [6.89, 9.41, 5.32], "O44": [7.06, 4.56, 4.84], "O48": [5.31, -0.26, 3.52], "O51": [3.97, 3.23, 8.79], "O52": [4.44, 2.07, 4.17], "O60": [2.2, 0.32, 4.63], "O64": [9.59, 4.86, 4.84], "O72": [4.16, 6.13, 7.51], "Zr78": [5.46, 2.5, 7.48], "Zr85": [3.98, 10.97, 5.16], "Zr87": [5.72, 1.7, 2.53], "Zr88": [5.28, 5.26, 5.63], "Zr91": [1.08, 9.48, 3.54], "Zr93": [8.04, 6.21, 4.03], "Zr94": [2.34, 3.91, 7.4], "Zr98": [2.47, 6.71, 3.46], "Li108": [2.7, 3.15, 4.3]}}, {"charge": "−2", "unpaired_electrons": 1, "carriers": "on or beside the defect", "formation_energy_in_r2scan_ev": 10.68, "correction_included_in_hse06_ev": 0.72, "bonds_of_the_added_Li": "O at 1.80, O at 2.01, O at 2.01, O at 2.15 Å", "atoms_with_most_spin": [{"atom": "O7", "spin": 0.84, "from_the_added_atom_angstrom": 2.5, "bonds": "Zr at 2.14, Zr at 2.29 Å"}], "other_minima": [{"uncorrected_energy_over_this_in_hse06_ev": 0.07, "unpaired_electrons": 1}], "unpaired_electrons_tried_in_either_method": [1], "starts": {"HSE06": 5, "r²SCAN": 17}, "largest_force_ev_per_angstrom": 0.043, "relaxed_positions_of_atoms_that_moved_over_0.15_angstrom": {"O1": [5.81, 8.04, 8.13], "O2": [8.87, 9.79, 6.75], "O5": [11.3, 0.6, 3.08], "O7": [1.34, 3.04, 2.74], "O8": [6.64, 6.84, 5.63], "O9": [3.57, 4.84, 4.15], "O18": [6.79, 10.45, 7.99], "O19": [3.91, 9.17, 10.81], "O27": [6.79, 1.9, 6.02], "O34": [9.46, 8.29, 8.6], "O36": [2.96, 8.99, 8.36], "O43": [6.99, 9.32, 5.4], "O44": [6.76, 4.38, 4.61], "O46": [0.72, 7.94, 7.46], "O48": [5.46, -0.34, 3.55], "O50": [5.17, 0.74, 9.48], "O52": [4.61, 2.05, 4.04], "O57": [9.3, 7.58, 5.62], "O60": [2.23, 0.39, 4.56], "O70": [7.74, 6.43, 8.32], "Zr78": [5.49, 2.53, 7.53], "Zr81": [1.68, 1.36, 1.47], "Zr85": [4.03, 11.16, 5.05], "Zr87": [5.79, 1.56, 2.53], "Zr89": [5.52, 8.32, 4.33], "Zr93": [7.75, 6.06, 3.75], "Zr94": [2.37, 3.94, 7.45], "Zr102": [7.59, 8.13, 6.99], "Zr103": [4.17, 2.15, 10.58], "Zr106": [4.85, 9.9, 8.04], "Li108": [3.02, 3.18, 4.54]}}, {"charge": "−3", "unpaired_electrons": 0, "lowest_of_the_charges_tried_at_fermi_levels": "above 1.48 eV", "formation_energy_in_r2scan_ev": 11.26, "correction_included_in_hse06_ev": 1.26, "bonds_of_the_added_Li": "O at 1.82, O at 2.04, O at 2.08, O at 2.14 Å", "unpaired_electrons_tried_in_either_method": [0], "starts": {"HSE06": 2, "r²SCAN": 12}, "largest_force_ev_per_angstrom": 0.004, "relaxed_positions_of_atoms_that_moved_over_0.15_angstrom": {"O1": [5.68, 8.06, 8.18], "O7": [1.35, 3.01, 2.81], "O9": [3.61, 4.87, 4.11], "O18": [6.78, 10.34, 7.95], "O19": [3.85, 9.11, 10.85], "O21": [0.82, 8.04, 10.58], "O24": [4.3, 9.34, 6.06], "O28": [6.97, 4.98, 1.64], "O33": [5.81, 2.6, 0.59], "O34": [9.62, 8.29, 8.74], "O36": [2.91, 9.01, 8.37], "O43": [6.96, 9.39, 5.38], "O48": [5.4, -0.3, 3.54], "O50": [5.14, 0.63, 9.5], "O51": [3.99, 3.17, 8.82], "O52": [4.6, 2.1, 3.98], "O60": [2.23, 0.4, 4.49], "O66": [2.6, 3.26, 0.51], "O70": [7.73, 6.55, 8.3], "Zr78": [5.5, 2.59, 7.47], "Zr85": [4.02, 11.24, 5.04], "Zr89": [5.5, 8.35, 4.3], "Zr93": [7.94, 6.21, 4.1], "Zr94": [2.38, 3.91, 7.37], "Zr102": [7.43, 8.27, 7.05], "Zr103": [4.14, 2.12, 10.53], "Zr106": [4.75, 9.93, 8.05], "Li108": [2.8, 3.25, 4.23]}}]}